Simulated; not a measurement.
{"formula": "Ti4SnBi", "space_group": "C2/m", "property": "electric field gradients and quadrupole couplings", "method": {"name": "r²SCAN", "program": "dft", "known_error": "In our tests on 74 crystals, none a known magnet or with a U, 83 quadrupole couplings lay typically 10% from the measured ones, but small ones can be far off, and in four salts with nearly degenerate d orbitals Fe's Mössbauer splittings were mostly 1.6 to 3 times too large."}, "notes": ["The gradients are for atoms at rest. Vzz is the tensor's principal value of largest size. A coupling is the size of eQVzz/h, for the isotope's tabulated quadrupole moment Q (Stone, IAEA, INDC(NDS)-0833, 2021, and for Bi arXiv:2503.19488). A site's number counts its element's sites in the structure's order. The gradients are calculated with harder PAW data than usual, which can change the gradients at elements other than Bi by about a tenth.", "Spin–orbit coupling is left out, which can move the gradients at and beside Sn and Bi. In our tests it moved some heavy elements' by next to nothing, and Bi's in Bi₂Se₃ by over half.", "The gradients are those of the magnetic state, whose order, uneven filling of the orbitals or slight distortion can give a site a gradient or an asymmetry that the structure's symmetry forbids. Where it makes a site's atoms differ, the largest is given. An NQR line leaves out the hyperfine field of that order, which would split it."], "caution": "Some of these results are doubtful; see the notes after them.", "values": {"sites": {"Ti1": {"Vzz_1e21_V_per_m2": -2.51, "asymmetry": 0.08, "isotope": "49Ti", "quadrupole_coupling_size_MHz": 15.0, "highest_NQR_line_MHz": 3.2}, "Ti2": {"Vzz_1e21_V_per_m2": -1.61, "asymmetry": 0.04, "isotope": "49Ti", "quadrupole_coupling_size_MHz": 9.63, "highest_NQR_line_MHz": 2.06}, "Sn": {"Vzz_1e21_V_per_m2": -4.99, "asymmetry": 0.29}, "Bi": {"Vzz_1e21_V_per_m2": 7.66, "asymmetry": 0.13, "Vzz_axis": "along c", "isotope": "209Bi", "quadrupole_coupling_size_MHz": 78.2, "highest_NQR_line_MHz": 13.0}}}, "structure": {"cell": {"a": 9.667, "b": 3.549, "c": 7.065, "beta": 111.44}, "sites": [["Ti", "4i", 0.3309, 0, 0.1613], ["Ti", "4i", 0.3318, 0, 0.6701], ["Sn", "2a", 0, 0, 0], ["Bi", "2c", 0, 0, 0.5]], "relaxed_in": "r²SCAN", "starting_structure": "a calculated one from the Alexandria database"}, "ground_state": {"method": "r²SCAN", "program": "dft", "energy_above_hull_meV_per_atom": 55, "magnetic_order": "ferromagnetic"}, "notes_on_the_results": {"notes": ["By Löwdin's projections, Bi's p orbital along the axis of Vzz holds 1.20 electrons, and the two across it 1.26 each on average. These counts move charge from anions to cations, so they compare only between sites with like neighbours, and to about 0.03 electron. In our tests an imbalance of under 0.2 electron followed the gradient poorly.", "At Ti1, Ti2 and Sn, a coarser mesh of k-points may change the gradient by up to a quarter, or by 0.04 × 10²¹ V/m² where it is small.", "The remaining notes are on the crystal's structure and ground state.", "DFT often gives a metal weak moments that the real one lacks, so this one's may not be real."]}, "run_times": {"this_property": ["r²SCAN single point with electric field gradients, 2 runs (6 atoms, spin-polarised, 800 eV cutoff): 82 s (1,728 k-points) and 3.6 min (3,840 k-points) on 16 vCPUs (AMD EPYC).", "r²SCAN single point (6 atoms, 864 k-points, spin-polarised): 48 s on 16 vCPUs (AMD EPYC).", "Together these used 93 vCPU-minutes."]}}